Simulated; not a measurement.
{"fragment": "PH", "formula": "PH", "face": "Mo₅Si₃(110)", "about": "Part of a network of reactions for the thermal atomic layer deposition of Mo5Si3 on itself. The slab was cut from the crystal at rev-vdW-DF2's lattice (a = 9.661, c = 4.905 Å), and is 6.8 Å thick, with its lowest 39% of atoms held and Si outermost. In rev-vdW-DF2 it had the lowest surface energy of 18 endings of 3 low-index faces that aren't polar, each in its smallest cell, at chemical potentials midway between those of the film's equilibria with its two neighbouring solids. In rev-vdW-DF2's tests of this slab with Cl, CO and an adatom, a finer k-mesh than the energies' moved an energy of adsorption by up to 0.01 eV (0.7%), a wider cell (where the site was the same) by 0.010 eV (0.5%), and more held layers by 0.11 eV (5.8%), where the percentages are of those energies' mean size.", "method": "Plane-wave PAW DFT. rev-vdW-DF2 made the structures and vibrations, from starts that learned potentials proposed, and r²SCAN+rVV10, optB88-vdW and RPBE are single points on those structures. optB88-vdW is close kin to rev-vdW-DF2, so their agreement shows little, and RPBE has no dispersion, so it binds large fragments too weakly. A star marks what is adsorbed. Each fragment is alone in its cell on a clean face, where a film that grows is crowded and rough. Energies are electronic, with no zero-point energy unless they say so. The slab is Mo30Si24, with its lowest 21 atoms held, in a cell of 1.01 nm² by 22.5 Å, with a dipole correction. Its k-mesh is 2×2 shifted for structures and 3×3 for energies, which are extrapolated from a Gaussian smearing of 0.2 eV. Each energy had a search for lower electronic states. rev-vdW-DF2's also tested for a magnet, and the other methods have spin only where it found one. Free molecules and solids were relaxed in rev-vdW-DF2 too, in cells and meshes of their own, and each method has one cutoff for them and the slab. Atoms count as bonded within 1.22 times the sum of their covalent radii plus 0.1 Å, and hollows of different stacking aren't told apart. Wavenumbers are with the slab held still, so by the reduced mass the stretch of a bond to one of its atoms is too low, by up to about half where that atom is much the lighter.", "search": "The learned potential PET-MAD relaxed 32 starts, which were made by docking it at random sites. It then tried 16 changes to the lowest. Another learned potential relaxed 48 more starts. DFT relaxed 3 of the proposed structures.", "known_errors": ["Against 9 binding energies of H, O and small molecules on Ru, Rh and Ir, derived from measurements, the mean absolute error was 0.33 eV (29% of the mean size) in rev-vdW-DF2, 0.49 (43%) in r²SCAN+rVV10, 0.33 (29%) in optB88-vdW and 0.29 (25%) in RPBE. In rev-vdW-DF2, all of them were too strong. RPBE's error is mostly that of NH₃ and two alkanes, which it binds too weakly or not at all. In rev-vdW-DF2, 7 differences between them of over 0.2 eV (0.61 on average) were 25% off, and 100% had the right sign. So rev-vdW-DF2 missed our pass mark (0.2 eV and 25%, with differences under 50% off and 85% right in sign). Trends between faces are barely tested. No measured case had a halogen, a precursor or a large ligand, or was on Mo or a compound.", "A random 75 early fragments were searched again, about three times as hard and from another seed. In rev-vdW-DF2 that found a state over 0.1 eV lower (3% of a mean formation energy) in 6 of them, by at most 0.8 eV. The larger ones among them had had about 50 to 65 starts on PET-MAD, where later ones have 112."], "first_starts_that_became_something_else_on_PET-MAD": {"H* + P*": 4}, "formation_energy_eV": {"reaction": "PH3(g) → PH* + H2(g)", "rev-vdW-DF2": -1.22, "r²SCAN+rVV10": -1.29, "optB88-vdW": -1.15, "RPBE": -0.73, "range": "0.56 eV, 51% of their mean size (0.14 eV without RPBE)", "signs": "agree"}, "in_rev-vdW-DF2": {"bonded": "P to 2 Mo and 1 Si", "bonds_to_the_slab_Å": {"P1–Si(s)": [2.28], "P1–Mo(s)": [2.4, 2.4]}, "own_bonds_Å": {"P1–H2": 1.43}, "bader_charge_e": -0.7, "bader_charges_e": {"P1": -0.3, "H2": -0.39}, "work_function_eV": {"clean": 4.92, "with_it": 4.65}, "d_band_centre_of_the_bonded_atoms_when_clean_eV": -0.32, "largest_move_of_a_slab_atom_Å": 0.23, "wavenumbers_cm-1": "230 261 346 445 471 2282", "poses_and_their_eV_above_it_on_the_structures_mesh": [["P to 2 Mo and 1 Si", 0.0], ["P to 2 Mo and 1 Si; H to 1 Mo", 0.01]], "structure_Å": "P1 0.00 0.00 0.72; H2 -0.29 0.27 2.09; Si(s) -1.24 1.15 -0.81; Mo(s) 1.71 0.38 -0.91; Mo(s) -0.25 -1.74 -0.91"}, "doubts": ["Some of these results are doubtful; see the notes after them."], "notes_on_the_results": {"doubts": ["In DFT 1 of its 3 starts didn't stay whole, and the lowest of those became H* + P*, so this minimum may be a high and short-lived one, whose energy is no guide to how strongly the face binds it."]}, "run_times": ["a search for a fragment's poses with the learned potential PET-MAD (56 atoms): 84 s on 16 vCPUs (AMD EPYC).", "relaxations with a learned potential, and not DFT (56 atoms): 5 s on one shared H100.", "rev-vdW-DF2 relaxation of a slab, 4 runs (54 to 56 atoms): 20 to 124 s each on 16 vCPUs (AMD EPYC, Intel Xeon).", "rev-vdW-DF2 single point on a slab, with a search for lower electronic states, 3 runs (54 to 56 atoms): 14 to 130 s each on 16 vCPUs (AMD EPYC, Intel Xeon).", "r²SCAN+rVV10 single point on a slab, with a search for lower electronic states, 2 runs (54 to 56 atoms): 67 to 105 s each on 16 vCPUs (AMD EPYC, Intel Xeon).", "optB88-vdW single point on a slab, with a search for lower electronic states, 2 runs (54 to 56 atoms): 19 to 45 s each on 16 vCPUs (AMD EPYC).", "RPBE single point on a slab, with a search for lower electronic states, 2 runs (54 to 56 atoms): 16 to 36 s each on 16 vCPUs (AMD EPYC, Intel Xeon).", "rev-vdW-DF2 force constants of an adsorbate by finite differences in the DFT code (56 atoms): 156 s on 16 vCPUs (AMD EPYC)."]}